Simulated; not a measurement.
{"formula": "Ba3Sc2O5Br2", "space_group": "I4/mmm", "property": "effective masses", "method": {"name": "r²SCAN+rVV10 without spin–orbit coupling or phonons, as the bare bands' conductivity masses, averaged over each edge's carriers at 300 K", "program": "The DFT code and BoltzTraP2 26.3.1", "known_error": "In our tests against HSE06 with spin–orbit coupling, r²SCAN's mean masses were 8% off for the electrons of 12 semiconductors and 13% off for the holes of nine, which were mostly too light."}, "notes": ["A carrier's mass is the harmonic mean over directions.", "The distance to the next band is the least at one k-point, among the states within 0.1 eV of the edge.", "Values are capped at 50 mₑ. A heavier mass is only rough, and the interpolation's noise can make it far too light.", "Coordinates of k are in the reciprocal axes of the conventional cell.", "The remaining notes are on the crystal's structure and ground state.", "The gap in r²SCAN+rVV10 is typically 20 to 30% too narrow, by our tests."], "caution": "The crystal's structure or ground state is in some doubt; see the notes after the results.", "structure": {"cell": {"a": 4.222, "c": 25.438}, "sites": [["Ba", "2a", 0, 0, 0], ["Ba", "4e", 0, 0, 0.1527], ["Sc", "4e", 0, 0, 0.4228], ["O", "2b", 0, 0, 0.5], ["O", "8g", 0, 0.5, 0.0869], ["Br", "4e", 0, 0, 0.2963]], "relaxed_in": "r²SCAN+rVV10", "starting_structure": "a calculated one, made by putting other elements into a structure from the Materials Project or the Crystallography Open Database and relaxing it with the learned potential PET-OMat"}, "values": {"electron_mass_mₑ": 0.69, "electron_masses_by_direction_mₑ": {"in the ab plane": 0.51, "along c": 2.2}, "electron_density_of_states_mass_mₑ": 0.94, "effective_density_of_conduction_states_at_300_K_per_cm3": 2.3e+19, "conduction_bottom_at": "zone-boundary point k = (0, 0, 1)", "distance_to_the_next_conduction_band_eV": 0.0, "hole_mass_mₑ": 2.5, "hole_masses_by_direction_mₑ": {"in the ab plane": 1.6, "along c": "over 50"}, "hole_density_of_states_mass_mₑ": 4.1, "effective_density_of_valence_states_at_300_K_per_cm3": 2.1e+20, "valence_top_at": "zone-boundary point k = (0.5, 0.5, 0.5)", "distance_to_the_next_valence_band_eV": 0.0}, "ground_state": {"method": "r²SCAN+rVV10", "program": "dft", "energy_above_hull_meV_per_atom": 0, "magnetic_order": "none"}, "notes_on_the_results": {"notes": ["Holes, whose edge lies at the zone-boundary point k = (0.5, 0.5, 0.5): 1.65 mₑ in the ab plane and 1900 along c, with a harmonic mean of 2.47. Their density-of-states mass, with all bands and valleys, is 4.15 mₑ. At the edge's own wavevector, the next band lies 0.02 eV lower. Among the states within 0.1 eV of the edge, that vertical distance falls to zero.", "The remaining notes are on the crystal's structure and ground state.", "The crystal's strongest bonds, judged by their lengths, formed layers before its relaxation, and now form a three-dimensional network."]}, "run_times": {"this_property": ["r²SCAN+rVV10 single point with band energies, 3 runs (12 atoms, 49 k-points): from 10 s (bands at 1 k-point) to 19 s (bands at 36 k-points) on 4 vCPUs (Intel Xeon), summing to 46 s.", "r²SCAN+rVV10 single point with band energies, 4 runs (12 atoms, 49 k-points): from 5 s (bands at 136 k-points) to 13 s (bands at 320 k-points) on 16 vCPUs (AMD EPYC), summing to 32 s.", "BoltzTraP2, band interpolation and Boltzmann transport (12 atoms, 10 bands, 323 irreducible k-points): 19 s on 4 vCPUs (Intel Xeon).", "Together these used 13 vCPU-minutes."]}}